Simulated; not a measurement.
{"formula": "Ga2SnO4", "space_group": "Ama2", "property": "Seebeck coefficient against doping and temperature", "of": {"carriers": "holes"}, "method": {"name": "Boltzmann equation at a constant relaxation time, on r²SCAN's bands with spin–orbit coupling", "program": "The DFT code and BoltzTraP2 26.3.1", "known_error": "In our only tests with gaps over 1 eV in r²SCAN, on three oxides and TiCoSb, whose gaps reach 2.2 eV, it fell short of all 14 measured coefficients, typically by a third. Our checks add no k-points between the lines that a note describes, so a value can occasionally be off by several times what they show, above all where many bands cross near an edge, as in a supercell."}, "notes": ["Each mass is that of one parabolic band with as many holes and the same conductivity or Seebeck coefficient.", "The values without an axis are for grains of all orientations side by side.", "While one sign of carrier conducts, the coefficient depends on how the relaxation time changes with energy, and not on its length. The second set of values has scattering in proportion to the density of states, which in doped crystals missed measurements by more, nearly always falling short, and sometimes had the wrong sign.", "Doping only moves the Fermi level in the static crystal's bands, which is crude at 10²¹ per cm³. Phonon drag and polarons are left out, and whether the crystal can be so doped or so heated isn't calculated.", "The remaining notes are on the crystal's structure and ground state.", "The gap in r²SCAN is typically 20 to 30% too narrow, by our tests."], "caution": "Some of these results are doubtful; see the notes after them.", "values": {"net_doping_per_cm3": [1e+18, 1e+19, 1e+20, 1e+21], "seebeck_coefficient_microvolt_per_K": {"300 K": [731, 533, 335, 143], "600 K": [789, 591, 392, 195], "900 K": [819, 621, 422, 224]}, "seebeck_coefficient_with_scattering_by_density_of_states_microvolt_per_K": {"300 K": [702, 504, 306, 114], "600 K": [774, 575, 377, 184], "900 K": [832, 633, 436, 244]}, "seebeck_coefficient_by_axis_microvolt_per_K": {"a": {"300 K": [873, 674, 475, 261], "600 K": [892, 694, 495, 289], "900 K": [901, 703, 504, 301]}, "b": {"300 K": [726, 527, 329, 135], "600 K": [781, 582, 384, 186], "900 K": [811, 612, 414, 215]}, "c": {"300 K": [729, 531, 333, 140], "600 K": [779, 581, 382, 182], "900 K": [803, 605, 406, 205]}}, "conductivity_over_relaxation_time_1e18_per_ohm_m_s": {"300 K": [0.0096, 0.096, 0.95, 8.6], "600 K": [0.0071, 0.071, 0.7, 6.5], "900 K": [0.0057, 0.057, 0.56, 5.3]}, "conductivity_over_relaxation_time_by_axis_1e18_per_ohm_m_s": {"a": {"300 K": [0.00087, 0.0087, 0.091, 1.2], "600 K": [0.0017, 0.017, 0.17, 1.9], "900 K": [0.0021, 0.021, 0.21, 2.2]}, "b": {"300 K": [0.016, 0.16, 1.6, 14], "600 K": [0.011, 0.11, 1.1, 10], "900 K": [0.0087, 0.087, 0.86, 8.0]}, "c": {"300 K": [0.012, 0.12, 1.2, 10], "600 K": [0.0083, 0.083, 0.82, 7.5], "900 K": [0.0062, 0.062, 0.61, 5.7]}}, "fermi_level_below_the_valence_band_top_eV": {"300 K": [-0.17, -0.11, -0.05, 0.03], "600 K": [-0.38, -0.26, -0.14, -0.01], "900 K": [-0.61, -0.43, -0.25, -0.06]}, "conductivity_mass_in_electron_masses": {"300 K": [2.9, 2.9, 3.0, 3.3], "600 K": [4.0, 4.0, 4.0, 4.3], "900 K": [5.0, 5.0, 5.0, 5.3]}, "seebeck_mass_in_electron_masses": {"300 K": [6.3, 6.3, 6.3, 5.7], "600 K": [4.9, 4.9, 4.9, 4.6], "900 K": [4.2, 4.2, 4.1, 3.9]}, "highest_power_factor_over_relaxation_time_1e10_W_per_m_K2_s": {"300 K": 18, "600 K": 25, "900 K": 26}, "doping_at_that_power_factor_per_cm3": {"300 K": 7e+20, "600 K": 1e+21, "900 K": 1e+21}, "seebeck_coefficient_at_that_power_factor_microvolt_per_K": {"300 K": 177, "600 K": 195, "900 K": 224}, "gap_of_these_bands_eV": 3.47}, "structure": {"cell": {"a": 8.456, "b": 9.568, "c": 5.162}, "sites": [["Ga", "8c", 0.0514, 0.1704, 0], ["Sn", "4b", 0.25, 0.0469, 0.4752], ["O", "4a", 0, 0, 0.1324], ["O", "4b", 0.25, 0.1855, 0.158], ["O", "8c", 0.07, 0.1895, 0.647]], "relaxed_in": "r²SCAN", "starting_structure": "a calculated one, made by putting other elements into a structure from the Materials Project or the Crystallography Open Database and relaxing it with the learned potential PET-OMat"}, "ground_state": {"method": "r²SCAN", "program": "dft", "energy_above_hull_meV_per_atom": 69, "magnetic_order": "none"}, "notes_on_the_results": {"notes": ["The bands have a gap of 3.47 eV, against a gap of 3.49 eV without spin–orbit coupling.", "Within 0.3 eV of their top, the valence bands have maxima at the zone-boundary point k = (0, 0.5, 0.5) (2 valleys), at Γ (one valley, 0.05 eV lower) and at the zone-boundary point k = (0.5, 1, 0) (one valley, in one spin–orbit branch, 0.13 eV lower). Here k is in the reciprocal axes of the conventional cell. Valleys with a barrier of under 15 meV between them count as one. Where the coupling parts the spins, a valley that is named for a point may lie beside it. Where two bands cross, the interpolation can make the crossing look like a valley.", "The sums count the calculated bands' states within 1.2 eV of the band edges, with BoltzTraP2's limit on the Fermi function's argument (fd._FD_XMAX) set to 60. For the second set, our script finds the mean squared velocity at each energy in bins of 0.005 meV, on up to eight randomly shifted k-meshes.", "BoltzTraP2 interpolated the bands from 600 k-points that symmetry leaves distinct, and misses further points near the edges by about 1 meV. The crystal's lattice planes lie up to 8.5 Å apart, so each k-point near a band edge was put on a line of 12 across the zone, at right angles to those planes. As a check, the sums were repeated with lines of half as many, and with a Fourier series that is smoother from one line to the next, each time with other random shifts. That changes the given tables of Seebeck coefficients and conductivities by 4% or less, with a coefficient's size taken as at least 86 μV/K and at most 500.", "The highest power factor is sought among the dopings of 10¹⁷ to 10²¹ per cm³ that give the coefficient the carriers' own sign, and leave the Fermi level within 0.5 eV of the gap. At 600 and 900 K it is still rising at one of those limits."]}, "run_times": {"this_property": ["r²SCAN+SOC single point with band energies, 3 runs (14 atoms, 48 k-points): from 18 s (bands at 36 k-points) to 53 s (bands at 175 k-points) on 16 vCPUs (AMD EPYC), summing to 93 s.", "r²SCAN+SOC single point with band energies, 2 runs (14 atoms, 48 k-points): 68 s (bands at 191 k-points) and 2.8 min (bands at 192 k-points) on 16 vCPUs (Intel Xeon).", "BoltzTraP2, band interpolation and Boltzmann transport, 3 runs (14 atoms, 8 bands): from 18 s (361 irreducible k-points) to 22 s (600 irreducible k-points) on 4 vCPUs (AMD EPYC), summing to 59 s.", "BoltzTraP2, band interpolation and search for valleys (14 atoms, 8 bands, 223 irreducible k-points): 4 s on 4 vCPUs (AMD EPYC).", "Together these used 92 vCPU-minutes."]}}